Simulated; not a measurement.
{"formula": "Mg3RhGa", "space_group": "Cmcm", "property": "electric field gradients and quadrupole couplings", "method": {"name": "r²SCAN", "program": "dft", "known_error": "In our tests on 74 crystals, 83 quadrupole couplings of various elements lay typically 10% from the measured ones, and within 25% four times in five, though small ones can be far off."}, "notes": ["The gradients are for atoms at rest. Vzz is the tensor's principal value of largest size. A coupling is the size of eQVzz/h, for the isotope's tabulated quadrupole moment Q (Stone, IAEA, INDC(NDS)-0833, 2021). A site's number counts its element's sites in the structure's order."], "caution": "Some of these results are doubtful; see the notes after them.", "values": {"sites": {"Mg1": {"Vzz_1e21_V_per_m2": -1.86, "asymmetry": 0.63, "isotope": "25Mg", "quadrupole_coupling_size_MHz": 8.96, "highest_NQR_line_MHz": 2.52}, "Mg2": {"Vzz_1e21_V_per_m2": 1.97, "asymmetry": 0.61, "isotope": "25Mg", "quadrupole_coupling_size_MHz": 9.47, "highest_NQR_line_MHz": 2.67}, "Rh": {"Vzz_1e21_V_per_m2": 0.13, "asymmetry": 0.63}, "Ga": {"Vzz_1e21_V_per_m2": -13.8, "asymmetry": 0.12, "Vzz_axis": "towards a neighbouring Rh", "isotope": "69Ga", "quadrupole_coupling_size_MHz": 56.9, "highest_NQR_line_MHz": 28.5}}}, "structure": {"cell": {"a": 4.398, "b": 9.302, "c": 8.755}, "sites": [["Mg", "4c", 0, 0.4108, 0.25], ["Mg", "8f", 0, 0.3037, 0.5881], ["Rh", "4c", 0, 0.12, 0.25], ["Ga", "4a", 0, 0, 0]], "relaxed_in": "r²SCAN", "starting_structure": "a guess, made by putting other elements into another crystal's structure, and relaxing or resizing it with learned potentials"}, "ground_state": {"method": "r²SCAN", "program": "dft", "energy_above_hull_meV_per_atom": 0, "magnetic_order": "none"}, "notes_on_the_results": {"notes": ["Among the atoms of Ga, Vzz lies along 2 different directions.", "By Löwdin's projections, Ga's p orbital along the axis of Vzz holds 1.11 electrons, and the two across it 1.07 each on average. These counts move charge from anions to cations, so they compare only between sites with like neighbours, and to about 0.03 electron. In our tests an imbalance of under 0.2 electron followed the gradient poorly.", "At Mg1, Mg2 and Rh, a coarser mesh of k-points may change the gradient by up to a quarter, or by 0.04 × 10²¹ V/m² where it is small."]}, "run_times": {"this_property": ["r²SCAN single point with electric field gradients, 2 runs (10 atoms): 12 s (1,024 k-points) and 17 s (2,400 k-points) on 16 vCPUs (AMD EPYC).", "r²SCAN single point (10 atoms, 540 k-points): 31 s on 4 vCPUs (AMD EPYC).", "Together these used 9.8 vCPU-minutes."]}}